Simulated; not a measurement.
{"formula": "Cs2(O2)F6", "space_group": "P1", "property": "spin–orbit splittings at the band edges", "method": {"name": "r²SCAN with spin–orbit coupling", "program": "dft", "known_error": "In our tests on 11 semiconductors with no atom heavier than tellurium, r²SCAN's split-off energies were typically 5% under the measured ones (in Carrier and Wei, arXiv:cond-mat/0403409), while its gaps are usually too narrow, and its spin splittings have had only one test against measurement (Sakano et al., arXiv:1205.3005)."}, "notes": ["The bands, and so the gap, were made self-consistent with spin–orbit coupling, with no atom moved.", "Coordinates of k are in the reciprocal axes of the conventional cell.", "The remaining notes are on the crystal's structure and ground state.", "DFT overbinds the F₃⁻ ion. In our test of the free ion, F⁻ and F₂ bind by 1.03 eV in CCSD(T), but by 1.76 in r²SCAN and 1.24 in HSE06. So a crystal that holds it can seem more stable than it is, by about that difference for each ion. In our tests on three salts of Br₃⁻ and I₃⁻, which are measured from the solid halogens, r²SCAN and HSE06 differed by under 0.1 eV, against 0.6 to 0.7 for those of F₃⁻.", "The gap of a halide in r²SCAN is typically 25 to 35% too narrow, by our tests."], "caution": "The crystal's structure or ground state is in some doubt; see the notes after the results.", "structure": {"cell": {"a": 5.598, "b": 6.473, "c": 6.263, "alpha": 62.91, "beta": 88.33, "gamma": 89.88}, "sites": [["Cs", "1a", 0, 0, 0], ["Cs", "1a", 0.4846, 0.2916, 0.391], ["O", "1a", 0.8053, 0.6118, 0.752], ["O", "1a", 0.9475, 0.6812, 0.5953], ["F", "1a", 0.4585, 0.7158, 0.4865], ["F", "1a", 0.4865, 0.929, 0.2105], ["F", "1a", 0.5058, 0.1705, 0.9181], ["F", "1a", 0.9386, 0.4961, 0.0214], ["F", "1a", 0.982, 0.0071, 0.5052], ["F", "1a", 0.9894, 0.4427, 0.5076]], "relaxed_in": "r²SCAN", "starting_structure": "a calculated one from the Alexandria database"}, "values": {"r²SCAN_gap_without_the_coupling_eV": 1.84, "r²SCAN_gap_with_the_coupling_eV": 1.84, "valence_top_at": "zone-boundary point k = (0, 0.5, 0)", "conduction_bottom_at": "zone-boundary point k = (0, 0.5, 0)", "valence_spin_splitting_meV": 0, "valence_spin_splitting_coefficient_α_eV_Å": "under 0.05", "conduction_spin_splitting_meV": 0, "conduction_spin_splitting_coefficient_α_eV_Å": "under 0.05"}, "ground_state": {"method": "r²SCAN", "program": "dft", "energy_above_hull_meV_per_atom": 29, "magnetic_order": "none"}, "notes_on_the_results": {"notes": ["Without the coupling, neither edge is a threefold level that lies clear of the other bands, so no split-off energy is given.", "Spins at the valence edge: the band's two branches lie within 1 meV of each other. Near the zone-boundary point k = (0, 0.5, 0) they have no splitting that is linear in k, or one with a coefficient under 0.05 eV Å. The fit gives about 0.009, which is too small to be resolved here.", "Spins at the conduction edge: the band's two branches lie within 1 meV of each other. Near the zone-boundary point k = (0, 0.5, 0) they have no splitting that is linear in k, or one with a coefficient under 0.05 eV Å. The fit gives about 0.012, which is too small to be resolved here.", "The remaining notes are on the crystal's structure and ground state.", "The crystal's relaxation moved far from the starting structure."]}, "run_times": {"this_property": ["r²SCAN+SOC single point with band energies (10 atoms, 48 k-points, with a search for the band edges over many further k-points): 31 s on 16 vCPUs (Intel Xeon)."]}}